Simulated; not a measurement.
{"formula": "C13H20ClGaN2O2", "space_group": "P-1", "property": "Bader charges", "method": {"name": "r²SCAN+rVV10, with Bader's analysis of the density", "program": "our DFT code", "known_error": "In our tests on over 100 crystals, our DFT code's and VASP's mean charges of an element differed by 0.01 e in the median, and by about 0.3 e at most, in perchlorates, where our DFT code's match a calculation with all the electrons."}, "notes": ["Sites are numbered by element in the order of the structure's list, and are given only where an element's atoms differ by 0.05 e or more.", "A Bader charge is not an oxidation state: in a salt it's usually smaller, and in an alloy it also counts how the atoms share the space.", "Our own script averages the atoms' charges, and gives any maximum of the density on a bond between two like atoms of a non-metal or metalloid to those atoms.", "The remaining notes are on the crystal's structure and ground state.", "In a crystal of molecules, the gap in r²SCAN+rVV10 was typically 35 to 45% narrower than by G₀W₀ in our tests."], "structure": {"cell": {"a": 7.332, "b": 8.527, "c": 12.26, "alpha": 72.42, "beta": 75.76, "gamma": 76.01}, "sites": [["N", "2i", 0.0917, 0.2995, 0.1275], ["N", "2i", 0.145, 0.4287, 0.3018], ["H", "2i", 0.0738, 0.0483, 0.8395], ["H", "2i", 0.1075, 0.2522, 0.588], ["H", "2i", 0.0983, 0.6196, 0.0733], ["H", "2i", 0.1335, 0.9041, 0.3182], ["H", "2i", 0.1965, 1.0029, 0.409], ["H", "2i", 0.2192, 0.9412, 0.0469], ["H", "2i", 0.2354, 0.6603, 0.2243], ["H", "2i", 0.2753, 0.3922, 0.9724], ["H", "2i", 0.2954, 0.1317, 0.9643], ["H", "2i", 0.3432, 0.8183, 0.3812], ["H", "2i", 0.3442, 0.6135, 0.0255], ["H", "2i", 0.3408, 0.3961, 0.5273], ["H", "2i", 0.3726, 0.0261, 0.0969], ["H", "2i", 0.3628, 0.5518, 0.3929], ["H", "2i", 0.391, 0.2949, 0.0924], ["H", "2i", 0.4108, 0.0382, 0.7649], ["H", "2i", 0.4174, 0.4836, 0.216], ["H", "2i", 0.4204, 0.9783, 0.6377], ["H", "2i", 0.4421, 0.154, 0.2599], ["H", "2i", 0.4829, 0.3473, 0.3976], ["Ga", "2i", 0.0784, 0.6152, 0.7433], ["C", "2i", 0.0689, 0.2797, 0.5035], ["C", "2i", 0.0814, 0.1522, 0.1163], ["C", "2i", 0.0846, 0.7824, 0.5017], ["C", "2i", 0.0832, 0.9215, 0.8352], ["C", "2i", 0.1815, 0.3783, 0.4083], ["C", "2i", 0.1944, 0.8828, 0.395], ["C", "2i", 0.2382, 0.5457, 0.0892], ["C", "2i", 0.2513, 0.0565, 0.0524], ["C", "2i", 0.2577, 0.8404, 0.7856], ["C", "2i", 0.2599, 0.3764, 0.066], ["C", "2i", 0.2671, 0.5343, 0.2103], ["C", "2i", 0.3503, 0.4214, 0.4338], ["C", "2i", 0.4218, 0.9312, 0.7313], ["O", "2i", 0.1477, 0.7624, 0.596], ["O", "2i", 0.2882, 0.6876, 0.7801], ["Cl", "2i", 0.2478, 0.3545, 0.7635]], "relaxed_in": "r²SCAN+rVV10", "starting_structure": "a measured one from the Crystallography Open Database"}, "values": {"mean_charges_e": {"N": -1.33, "H": 0.04, "Ga": 1.87, "C": 0.24, "O": -1.25, "Cl": -0.67}, "charges_of_unlike_sites_e": {"H1": 0.05, "H2": 0.06, "H3": 0.02, "H4": 0.03, "H5": 0.05, "H6": 0.04, "H7": 0.02, "H8": 0.06, "H9": 0.07, "H10": 0.04, "H11": 0.02, "H12": 0.05, "H13": 0.04, "H14": 0.04, "H15": 0.01, "H16": 0.04, "H17": 0.08, "H18": 0.05, "H19": 0.03, "H20": 0.09, "C1": -0.02, "C2": 0.59, "C3": 0.7, "C4": -0.05, "C5": 0.62, "C6": -0.04, "C7": 0.01, "C8": -0.05, "C9": 0.76, "C10": 0.33, "C11": 0.32, "C12": -0.05, "C13": -0.04}, "mean_basin_volumes_Å3": {"N": 12.7, "H": 6.5, "Ga": 8.5, "C": 9.1, "O": 14.8, "Cl": 31.9}}, "ground_state": {"method": "r²SCAN+rVV10", "program": "our DFT code", "energy_above_hull_meV_per_atom": 148, "magnetic_order": "none"}, "notes_on_the_results": {"notes": ["The remaining notes are on the crystal's structure and ground state.", "Its volume ends 5% smaller than in the measured structure from which it began. The calculation leaves out thermal and zero-point expansion."]}, "run_times": {"this_property": ["Our DFT code, r²SCAN+rVV10 single point with Bader charges (78 atoms, 60 k-points): 44 s on 16 vCPUs (Intel Xeon)."]}}